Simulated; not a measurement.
{"formula": "Cu5Au2Zn5", "space_group": "C2/m", "property": "plasma frequency and Fermi velocity", "method": {"name": "r²SCAN", "program": "The DFT code and BoltzTraP2 26.3.1", "known_error": "In our tests on 28 metals, its plasma frequencies missed the measured ones by 13% in the median and were mostly too high, most of all in the magnets Fe and FeSn, at 1.7 and 2.6 times the measured."}, "notes": ["BoltzTraP2 interpolated the bands from 7922 irreducible k-points. The sums over the Fermi surface are at 300 K, without spin–orbit coupling. The plasma frequency is Drude's, unscreened. All electrons are taken to have one mean free path λ, which isn't calculated. Correlations that make electrons heavier are left out."], "caution": "The crystal's structure or ground state is in some doubt; see the notes after the results.", "structure": {"cell": {"a": 11.691, "b": 3.582, "c": 8.62, "beta": 117.05}, "sites": [["Cu", "2a", 0, 0, 0], ["Cu", "4i", 0.1703, 0, 0.5021], ["Cu", "4i", 0.244, 0, 0.2566], ["Au", "4i", 0.0851, 0, 0.7551], ["Zn", "2d", 0, 0.5, 0.5], ["Zn", "4i", 0.3347, 0, 0.9869], ["Zn", "4i", 0.4066, 0, 0.74]], "relaxed_in": "r²SCAN", "starting_structure": "a calculated one from the Alexandria database"}, "values": {"plasma_frequency_eV": 7.97, "rms_fermi_velocity_1e5_m_per_s": 11.2, "resistivity_times_mean_free_path_1e-16_ohm_m2": 8.97, "lowest_plasma_frequency_eV": 7.67, "highest_plasma_frequency_eV": 8.16, "resistivity_times_mean_free_path_along_best_axis_1e-16_ohm_m2": 8.48, "resistivity_times_mean_free_path_along_worst_axis_1e-16_ohm_m2": 9.7}, "ground_state": {"method": "r²SCAN", "program": "dft", "energy_above_hull_meV_per_atom": 12, "magnetic_order": "none"}, "notes_on_the_results": {"notes": ["The plasma frequency is 8.16 eV along b, 8.08 at 3° from [10−1] and 7.67 at 23° from [101], with a root mean square of 7.97. On their own k-mesh, these sums have 0.26 states per eV and atom at the Fermi level.", "The resistivity times λ is 8.48 × 10⁻¹⁶ Ω m² at 2° from [10−1], 8.82 along b and 9.70 at 17° from [101], with a harmonic mean of 8.97.", "The remaining notes are on the crystal's structure and ground state.", "The crystal's relaxation moved far from the starting structure."]}, "run_times": {"this_property": ["r²SCAN single point with band energies, 20 runs (12 atoms, 288 k-points): from 16 s (bands at 137 k-points) to 40 s (bands at 880 k-points) on 16 vCPUs (AMD EPYC), summing to 9.5 min.", "BoltzTraP2, band interpolation and Boltzmann transport, 4 runs (12 atoms): from 15 s (6 bands, 137 irreducible k-points) to 56 s (7 bands, 2,678 irreducible k-points) on 4 vCPUs (AMD EPYC), summing to 1.8 min.", "BoltzTraP2, band interpolation and Boltzmann transport (12 atoms, 7 bands, 7,922 irreducible k-points): 3.8 min on 32 vCPUs (AMD EPYC).", "Together these used 4.7 vCPU-hours."]}}